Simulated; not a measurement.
{"formula": "KCdTiCl6", "space_group": "C2/c", "property": "refractive index and optical absorption", "method": {"name": "r²SCAN+U+rVV10 by independent particles, moved to HSE06's gap, without excitons, local fields, phonons or spin–orbit coupling", "program": "dft", "known_error": "We have no test on magnets, and in our tests on 54 other crystals with direct gaps over 1.2 eV, it missed the refractive index measured below the gap by 3% on average."}, "notes": ["In a magnet one shift for all transitions is crude, and those within an ion's own shell, which colour many such crystals, are missing.", "The onsets share the error of HSE06's gap. In our tests on 44 magnetic insulators of 3d metals, HSE06 missed the measured gap, mostly an edge of absorption, by 0.7 eV on average, and was usually too wide.", "The remaining notes are on the crystal's structure and ground state.", "In our tests on five chlorides and bromides, the gap in r²SCAN with a U was up to 1.5 eV too narrow.", "r²SCAN+U+rVV10 can choose the wrong magnetic order, or give one to a crystal that really has none.", "A U can give moments to a compound with one d electron that really has none, as it does the metal SrVO₃, and VO₂, whose ions really pair.", "With a U, an order of the d orbitals can distort a crystal far more than it really does."], "caution": "Some of these results are doubtful; see the notes after them.", "values": {"refractive_index_at_long_wavelengths": 1.75, "electronic_permittivity": 3.05, "refractive_index_at_589_nm": 1.78, "refractive_index_at_589_nm_by_polarisation": {"at 19° from c": 1.76, "at 33° from a": 1.79, "at 27° from b": 1.8}, "birefringence_at_long_wavelengths": 0.031, "birefringence_at_589_nm": 0.038, "abbe_number": 26, "onset_of_direct_absorption_at_1_per_μm_eV": 2.87, "onset_above_band_gap_eV": 0.03, "onset_of_direct_absorption_at_10_per_μm_eV": 4.81, "direct_absorption_at_589_nm_per_μm": 0, "efficiency_of_an_ideal_solar_cell_0.5_μm_thick_by_direct_absorption_percent": 1.5}, "structure": {"cell": {"a": 6.649, "b": 11.421, "c": 13.093, "beta": 90.42}, "sites": [["K", "4a", 0, 0, 0], ["Cd", "4e", 0, 0.3279, 0.25], ["Ti", "4e", 0, 0.6657, 0.25], ["Cl", "8f", 0.1297, 0.4921, 0.8578], ["Cl", "8f", 0.1693, 0.1917, 0.8584], ["Cl", "8f", 0.204, 0.1804, 0.361]], "relaxed_in": "r²SCAN+U+rVV10 (U = 1.4 eV on Ti)", "starting_structure": "a calculated one from the Alexandria database"}, "ground_state": {"method": "r²SCAN+U+rVV10", "program": "dft", "energy_above_hull_meV_per_atom": 16, "magnetic_order": "antiferromagnetic", "kind_of_order_is_decided_in_this_method": false}, "notes_on_the_results": {"notes": ["Every transition is moved up by 0.99 eV, which makes the least direct gap 2.85 eV, as in HSE06. That is also its band gap, to within 0.02 eV.", "The transition across r²SCAN+U+rVV10's least direct gap is forbidden or nearly so: its Kane energy 2|p|²/m is under 0.01 eV. No transition at that point up to 3.0 eV higher has a mean Kane energy of 1 eV.", "Some polarisation reaches 1 per μm at 2.85 eV, but from 3.59 to 4.41 eV none does, and only at 4.48 eV do they all. The first polarisation lies at 34° from b and the last at 25° from a, 70° apart. In between, the strongest absorption falls back to 0.00 per μm, at 3.17 eV.", "Up to 10 eV, the mean ε₂, smoothed by 0.1 eV, has peaks of 1.5 at 5.4 eV, 3.3 at 7.2 eV, 3.1 at 7.9 eV and 3.2 at 9.9 eV.", "Sunlight (AM1.5G) offers 2.8 mA/cm² above the band gap of 2.84 eV, of which a film 500 nm thick on a mirror, with no reflection at its front, absorbs 0.6. With only the radiative loss of a perfect absorber with that gap, a film's efficiency would be 1.5%.", "A weaker band lies below the main absorption, and the onset at 1 per μm may be either's.", "The remaining notes are on the crystal's structure and ground state.", "The crystal's relaxation began in space group P-31c with 18 atoms in the primitive cell, and didn't keep that symmetry.", "The magnetic order is undecided, since the lowest states are too close to rank with confidence.", "The gap depends on the order: in r²SCAN+U+rVV10 and on the same k-points, another state, with a net moment of 1.0 μB per formula unit, has a gap that is 0.13 eV narrower."]}, "run_times": {"this_property": ["HSE06 single point with band energies (36 atoms, 6 k-points, bands at 9 k-points, spin-polarised): 2.6 min on 32 vCPUs (Intel Xeon).", "r²SCAN+U+rVV10 single point with independent-particle optics (36 atoms, 54 k-points, 362 bands, k·p interpolation between the k-points, spin-polarised): 12 min on 16 vCPUs (Intel Xeon).", "r²SCAN+U+rVV10 single point with independent-particle optics (36 atoms, 54 k-points, 1 k-point for the optics, 85 empty bands, spin-polarised): 86 s on 16 vCPUs (AMD EPYC).", "Together these used 4.9 vCPU-hours."]}}